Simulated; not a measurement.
{"formula": "LiInSi2O6", "space_group": "C2/c", "property": "Bader charges", "method": {"name": "r²SCAN, with Bader's analysis of the density", "program": "our DFT code", "known_error": "In our tests on over 100 crystals, our DFT code's and VASP's mean charges of an element differed by 0.01 e in the median, and by about 0.3 e at most, in perchlorates, where our DFT code's match a calculation with all the electrons."}, "notes": ["Sites are numbered by element in the order of the structure's list, and are given only where an element's atoms differ by 0.05 e or more.", "A Bader charge is not an oxidation state: in a salt it's usually smaller, and in an alloy it also counts how the atoms share the space.", "Our own script averages the atoms' charges, and gives any maximum of the density on a bond between two like atoms of a non-metal or metalloid to those atoms.", "The remaining notes are on the crystal's structure and ground state.", "The gap in r²SCAN is typically 20 to 30% too narrow, by our tests."], "values": {"mean_charges_e": {"Li": 0.91, "In": 2.04, "Si": 3.34, "O": -1.6}, "charges_of_unlike_sites_e": {"O1": -1.54, "O2": -1.58, "O3": -1.7}, "mean_basin_volumes_Å3": {"Li": 3.4, "In": 11.3, "Si": 2.8, "O": 15.4}}, "structure": {"cell": {"a": 9.813, "b": 9.103, "c": 5.392, "beta": 110.57}, "sites": [["Li", "4e", 0, 0.242, 0.25], ["In", "4e", 0, 0.8918, 0.25], ["Si", "8f", 0.1979, 0.4151, 0.7192], ["O", "8f", 0.1229, 0.083, 0.1641], ["O", "8f", 0.1267, 0.2569, 0.6304], ["O", "8f", 0.1466, 0.4805, 0.9554]], "relaxed_in": "r²SCAN", "starting_structure": "a measured one from the Crystallography Open Database"}, "ground_state": {"method": "r²SCAN", "program": "our DFT code", "energy_above_hull_meV_per_atom": 0, "magnetic_order": "none"}, "run_times": {"this_property": ["Our DFT code, r²SCAN single point with Bader charges (20 atoms, 168 k-points): 9 s on 16 vCPUs (AMD EPYC)."]}}